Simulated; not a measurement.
{"formula": "Cu2SiTe3", "space_group": "Cc", "property": "point defect", "of": {"defect": "interstitial Cu"}, "method": {"name": "HSE06 supercell at one k-point, with the atoms held where r²SCAN+rVV10 left them after a search in PBEsol, and corrected for its size", "program": "VASP 6.6.1, with our DFT code for the band gap and the permittivities, our DFT code for the step to the valence-band top, and pydefect 0.10.1 for the correction", "known_error": "This sort of defect wasn't checked systematically, but donors' levels deeper than 0.1 eV were 0.3 eV from measured ones on average, and anion vacancies' 0.5 eV. Any check of this hybrid's levels against measurement, here or in the notes, used r²SCAN's step from the supercell's highest filled level to the valence-band top. None was repeated with the hybrid's own step, which is used here. That step is calculated in our DFT code, and is taken to be the same in VASP."}, "notes": ["Charges from +3 to −1 were calculated, in a supercell of 48 atoms whose images lie 11.0 Å apart. There, at one mean-value k-point, away from Γ, VASP relaxed twelve defect structures with PBEsol, and then, with r²SCAN+rVV10, the best at each charge that the defect held. A relaxation stops, often at its first step in the second functional, once it is predicted to gain under 4 meV more in the first or 8 meV in the second, and that gain is counted. One that runs out of steps may have up to 50 meV left. The size correction (after Kumagai and Oba) uses a static permittivity of 11.8 to 14.0 by axis, from our DFT code's perturbation theory with r²SCAN. That functional gives this crystal a direct gap of only 0.52 eV, so the permittivity is a rough one, from a coarse k-mesh that avoids the points of high symmetry.", "Only its likeliest places were calculated, so a lower one may have been missed. Only the nearest neighbours are listed, so longer bonds may be left out.", "The remaining notes are on the crystal's structure and ground state.", "The ground state's two gaps alone don't show whether spin–orbit coupling has inverted the bands.", "r²SCAN+rVV10 puts Cu's and Ag's filled d levels too high, so such a compound's gap is typically 0.6 to 1.1 eV too narrow, and can close.", "With spin–orbit coupling a gap in r²SCAN+rVV10 is usually too narrow, unless the bands are inverted, so it needn't be nearer the real one than the gap without."], "caution": "Some of these results are doubtful; see the notes after them.", "values": {"host_band_gap_eV": 0.87, "stable_charges": [1, -1], "further_charges_may_be_stable": true, "transition_levels": [{"charges": "+1/-1", "above_valence_band_eV": 0.79, "below_conduction_band_eV": 0.08}]}, "structure": {"cell": {"a": 7.191, "b": 12.532, "c": 7.208, "beta": 108.97}, "sites": [["Cu", "4a", 0, 0.0851, 0], ["Cu", "4a", 0.0127, 0.2534, 0.5045], ["Si", "4a", 0.0219, 0.415, 0.0201], ["Te", "4a", 0.3799, 0.084, 0.1345], ["Te", "4a", 0.3858, 0.2481, 0.6329], ["Te", "4a", 0.391, 0.4151, 0.1265]], "relaxed_in": "r²SCAN+rVV10", "starting_structure": "a calculated one from the Materials Project"}, "ground_state": {"method": "r²SCAN+rVV10", "program": "our DFT code", "energy_above_hull_meV_per_atom": 21, "magnetic_order": "none"}, "notes_on_the_results": {"notes": ["VASP then ran HSE06 on three of the defect's structures and on the perfect cell, with the atoms held. Those are the states that were stable in r²SCAN or might become so, with any other spin that lay lowest in PBEsol but that neither of the two could hold, and the hybrid hasn't tested any other charge. The valence-band top is the perfect cell's highest level, moved by HSE06's own step from its k-point to the true top, and the gap of 0.9 eV is HSE06's by our DFT code. These values leave out spin–orbit coupling, which narrows the ground state's gap by 0.15 eV. The step from the perfect cell's highest filled level to the valence-band top is 0.11 eV, by two HSE06 runs in our DFT code on r²SCAN+rVV10's structures: the perfect supercell at its one k-point, and the crystal's own cell on a k-mesh. Having only one k-point shifts that level, usually downwards through the exact exchange, and counting the step from it cancels that error.", "As the Fermi level rises through the gap, the defect's charge goes from +1 to −1. (+1/−1) lies 0.79 eV above the valence-band top and 0.08 eV below the conduction-band bottom. It takes more than one electron at once, but there the charge 0 lies 0.05 eV higher, so near that a negative U isn't shown.", "At a charge of +1, it has 3 Cu at 2.52 Å, 1 Si at 2.55 Å and 6 Te at 2.92 to 3.03 Å. At a charge of −1, it has 2 Si at 2.34 to 2.39 Å, 2 Cu at 2.49 Å and 3 Te at 2.72 to 2.85 Å.", "Where Cu has a partly filled d or f shell, its levels are less sure, since its structures and spins come from semilocal functionals, and a hybrid too can misplace such a shell. At a charge of −1, besides the usual starting structures, one of the structures began with this Cu in the void that it takes at a charge of +1, and one in another void that was used for the positive charges. No such starting structure gave a lower state that holds its charge.", "The level (+1/−1) lies so near the conduction-band bottom that the charge −1 may not be stable.", "The remaining notes are on the crystal's structure and ground state.", "Only estimates put some other structures of this formula higher, so one may still be lower. They rest on stored DFT results in our DFT code's r²SCAN, shifted by a fit to the scale of our DFT code's r²SCAN+rVV10. Only the shift depends on structures that a learned potential relaxed."]}, "run_times": {"this_property": ["Our DFT code, r²SCAN single point (12 atoms, 36 k-points): 15 s on 4 vCPUs (Intel Xeon 6975P-C).", "Our DFT code, r²SCAN single point (12 atoms, 135 k-points): 18 s on 16 vCPUs (AMD EPYC).", "Our DFT code, r²SCAN single point with band energies (12 atoms, 80 k-points, bands at 146 k-points): 3 s on one H100 GPU.", "Our DFT code, r²SCAN single point with band energies (12 atoms, 80 k-points, bands at 37 k-points): 42 s on 4 vCPUs (Intel Xeon Platinum 8488C).", "Our DFT code, r²SCAN single point with band energies (12 atoms, 80 k-points, bands at 15 k-points): 9 s on 16 vCPUs (AMD EPYC).", "Our DFT code, HSE06 single point with band energies (12 atoms, 60 k-points, bands at 4 k-points): 4.3 min on 16 vCPUs (AMD EPYC).", "Our DFT code, HSE06 single point (12 atoms, 60 k-points): 3.3 min on 16 vCPUs (AMD EPYC).", "Our DFT code, r²SCAN single point with band energies (12 atoms, 4×4×4 k-mesh, bands at 4 k-points): 17 s on 4 vCPUs (Intel Xeon 6975P-C).", "Our DFT code, r²SCAN DFPT permittivity and Born charges with their ground state (12 atoms, 3×3×3 k-mesh): 14 min on 4 vCPUs (Intel Xeon 6975P-C).", "Our DFT code, r²SCAN DFPT Γ-point phonons with their ground state (12 atoms, 3×3×3 k-mesh): 40 min on 16 vCPUs (Intel Xeon).", "pydefect, finite-size charge corrections, 14 runs: 2 to 5 s each on 4 vCPUs, summing to 36 s.", "Our DFT code, HSE06 single point of the perfect supercell for the step to the valence-band top (48 atoms, 1 k-point): 35 s on 16 vCPUs (Intel Xeon).", "Our DFT code, HSE06 single point with band edges for the step to the valence-band top (12 atoms, 80 k-points): 89 s on 16 vCPUs (Intel Xeon).", "Its runs, timed or not, include those on the perfect crystal, and the semilocal search for the defect's structures."]}}